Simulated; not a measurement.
{"formula": "Sr3Cu2Zn2As4", "space_group": "P-3m1", "property": "band gap", "method": {"name": "HSE06, without phonons or spin–orbit coupling, but for the values that name the coupling", "program": "dft", "known_error": "In our tests on 80 compounds of Cu or Ag, HSE06 missed the measured gap by 0.35 eV on average, and was usually too narrow."}, "notes": ["The change that spin–orbit coupling makes to the gap is from HSE06 made self-consistent with it."], "caution": "The crystal's structure or ground state is in some doubt; see the notes after the results.", "values": {"band_gap_eV": 0.51, "gap_type": "direct", "valence_top_at": "Γ", "conduction_bottom_at": "Γ", "least_direct_gap_eV": 0.51, "band_gap_with_spin_orbit_eV": 0.45, "least_direct_gap_with_spin_orbit_eV": 0.45}, "structure": {"cell": {"a": 4.236, "c": 15.816}, "sites": [["Sr", "1a", 0, 0, 0], ["Sr", "2c", 0, 0, 0.271], ["Cu", "2d", "1/3", "2/3", 0.1364], ["Zn", "2d", "1/3", "2/3", 0.5593], ["As", "2d", "1/3", "2/3", 0.3957], ["As", "2d", "1/3", "2/3", 0.8645]], "relaxed_in": "r²SCAN", "starting_structure": "a calculated one from the Open Quantum Materials Database"}, "ground_state": {"method": "r²SCAN", "program": "dft", "energy_above_hull_meV_per_atom": 0, "band_gap_eV": 0.0, "magnetic_order": "none"}, "notes_on_the_results": {"notes": ["The conduction bands are as low at A, to within 0.01 eV.", "The structure was relaxed as a metal's, since r²SCAN leaves it no gap.", "The remaining notes are on the crystal's structure and ground state.", "The ground state's bands, in r²SCAN, touch or overlap only slightly, and that functional can close a real gap."]}, "run_times": {"this_property": ["HSE06 single point with band energies, 4 runs (11 atoms): from 35 s (54 k-points, bands at 3 k-points) to 51 s (98 k-points, bands at 4 k-points) on 16 vCPUs (AMD EPYC), summing to 2.8 min.", "r²SCAN+SOC single point with band energies (11 atoms, 144 k-points, with a search for the band edges over many further k-points): 34 s on 16 vCPUs (AMD EPYC).", "HSE06+SOC single point (11 atoms, 54 k-points): 3.4 min on 16 vCPUs (AMD EPYC).", "HSE06+SOC single point with band energies (11 atoms, 54 k-points, bands at 3 k-points): 3.5 min on 32 vCPUs (AMD EPYC).", "Together these used 3.7 vCPU-hours."]}}